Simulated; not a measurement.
{"formula": "Y2RhGe", "space_group": "P2_1/m", "property": "Bader charges", "method": {"name": "r²SCAN, with Bader's analysis of the density", "program": "our DFT code", "known_error": "In our tests on over 100 crystals, our DFT code's and VASP's mean charges of an element differed by 0.01 e in the median, and by about 0.3 e at most, in perchlorates, where our DFT code's match a calculation with all the electrons."}, "notes": ["A Bader charge is not an oxidation state: in a salt it's usually smaller, and in an alloy it also counts how the atoms share the space.", "Our own script averages the atoms' charges, and gives any maximum of the density on a bond between two like atoms of a non-metal or metalloid to those atoms.", "Electrons between the atoms, as in an electride, count as an atom's unless the density has a maximum there."], "values": {"mean_charges_e": {"Y": 1.62, "Rh": -1.8, "Ge": -1.43}, "mean_basin_volumes_Å3": {"Y": 16.4, "Rh": 28.5, "Ge": 28.1}}, "structure": {"cell": {"a": 5.786, "b": 4.182, "c": 7.932, "beta": 111.43}, "sites": [["Y", "2e", 0.187, 0.25, 0.4131], ["Y", "2e", 0.7229, 0.25, 0.9418], ["Rh", "2e", 0.1455, 0.25, 0.7865], ["Ge", "2e", 0.6281, 0.25, 0.295]], "relaxed_in": "r²SCAN", "starting_structure": "a calculated one from the Alexandria database"}, "ground_state": {"method": "r²SCAN", "program": "our DFT code", "energy_above_hull_meV_per_atom": 49, "magnetic_order": "none"}, "run_times": {"this_property": ["Our DFT code, r²SCAN single point with Bader charges (8 atoms, 528 k-points): 12 s on 16 vCPUs (AMD EPYC)."]}}